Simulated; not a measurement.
{"formula": "Mg6Ni", "space_group": "P-1", "property": "plasma frequency and Fermi velocity", "method": {"name": "r²SCAN", "program": "The DFT code and BoltzTraP2 26.3.1", "known_error": "In our tests on 28 metals, its plasma frequencies missed the measured ones by 13% in the median and were mostly too high, most of all in the magnets Fe and FeSn, at 1.7 and 2.6 times the measured."}, "notes": ["BoltzTraP2 interpolated the bands from 9257 irreducible k-points. The sums over the Fermi surface are at 300 K, without spin–orbit coupling. The plasma frequency is Drude's, unscreened. All electrons are taken to have one mean free path λ, which isn't calculated. Correlations that make electrons heavier are left out."], "structure": {"cell": {"a": 5.645, "b": 5.69, "c": 8.699, "alpha": 80.72, "beta": 87.36, "gamma": 84.75}, "sites": [["Mg", "2i", 0.0576, 0.2726, 0.2526], ["Mg", "2i", 0.1596, 0.8046, 0.1248], ["Mg", "2i", 0.1926, 0.3324, 0.5879], ["Mg", "2i", 0.2992, 0.8378, 0.4715], ["Mg", "2i", 0.3086, 0.3866, 0.934], ["Mg", "2i", 0.4166, 0.9155, 0.8055], ["Ni", "2i", 0.4344, 0.473, 0.3204]], "relaxed_in": "r²SCAN", "starting_structure": "a calculated one from the Open Quantum Materials Database"}, "values": {"plasma_frequency_eV": 5.04, "rms_fermi_velocity_1e5_m_per_s": 7.98, "resistivity_times_mean_free_path_1e-16_ohm_m2": 16.3, "lowest_plasma_frequency_eV": 4.53, "highest_plasma_frequency_eV": 5.49, "resistivity_times_mean_free_path_along_best_axis_1e-16_ohm_m2": 14.4, "resistivity_times_mean_free_path_along_worst_axis_1e-16_ohm_m2": 19.1}, "ground_state": {"method": "r²SCAN", "program": "dft", "energy_above_hull_meV_per_atom": 31, "magnetic_order": "none"}, "notes_on_the_results": {"notes": ["The plasma frequency is 5.49 eV at 11° from [01−1], 5.06 at 21° from b and 4.53 at 15° from the normal to the bc plane, with a root mean square of 5.04. On their own k-mesh, these sums have 0.30 states per eV and atom at the Fermi level.", "The resistivity times λ is 14.4 × 10⁻¹⁶ Ω m² at 8° from [01−1], 16.1 at 21° from b and 19.1 at 10° from the normal to the bc plane, with a harmonic mean of 16.3."]}, "run_times": {"this_property": ["r²SCAN single point with band energies, 15 runs (14 atoms, 168 k-points): from 15 s (bands at 146 k-points) to 55 s (bands at 1,588 k-points) on 16 vCPUs (AMD EPYC), summing to 9.2 min.", "BoltzTraP2, band interpolation and Boltzmann transport, 3 runs (14 atoms, 7 bands): from 6 s (146 irreducible k-points) to 13 s (1,122 irreducible k-points) on 4 vCPUs (AMD EPYC), summing to 25 s.", "BoltzTraP2, band interpolation and Boltzmann transport, 2 runs (14 atoms, 7 bands): 22 s (3,175 irreducible k-points) and 3.2 min (9,257 irreducible k-points) on 32 vCPUs (AMD EPYC).", "Together these used 4.4 vCPU-hours."]}}